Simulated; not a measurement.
{"formula": "C14H18N2S6", "space_group": "P-1", "property": "band gap", "method": {"name": "HSE06, without phonons or spin–orbit coupling, but for the values that name the coupling", "program": "dft", "known_error": ""}, "notes": ["HSE06's band edges were sought on its k-mesh, at points where the ground state's bands lie at or near their edges, and where its own levels pointed to a narrower gap. So a place that symmetry doesn't fix is usually taken from those bands, and is only rough.", "Coordinates of k are in the reciprocal axes of the conventional cell."], "structure": {"cell": {"a": 4.355, "b": 7.037, "c": 13.911, "alpha": 91.22, "beta": 94.84, "gamma": 96.58}, "sites": [["C", "2i", -0.0089, 0.46, 0.2546], ["C", "2i", 0.001, 0.2881, 0.4125], ["C", "2i", 0.1906, 0.3768, 0.3344], ["C", "2i", 0.2071, 0.2189, 0.4952], ["C", "2i", 0.2461, 0.4265, 0.1026], ["C", "2i", 0.3308, 0.7204, 0.1867], ["C", "2i", 0.4511, 0.5356, 0.0419], ["H", "2i", 0.0742, 0.169, 0.5548], ["H", "2i", 0.1216, 0.422, 0.7176], ["H", "2i", 0.1385, 0.6062, 0.5601], ["H", "2i", 0.1633, 0.8311, 0.619], ["H", "2i", 0.182, 0.6501, 0.7804], ["H", "2i", 0.3178, 0.2693, 0.3026], ["H", "2i", 0.3295, 0.1018, 0.4712], ["H", "2i", 0.3622, 0.4918, 0.366], ["H", "2i", 0.3837, 0.3338, 0.5237], ["N", "2i", 0.1823, 0.5378, 0.1798], ["S", "2i", 0.1089, 0.199, 0.0843], ["S", "2i", 0.3147, 0.8811, 0.2726], ["S", "2i", 0.4467, 0.232, 0.9116]], "relaxed_in": "r²SCAN+rVV10", "starting_structure": "a measured one from the Crystallography Open Database"}, "values": {"band_gap_eV": 1.67, "gap_type": "indirect", "valence_top_at": "zone-boundary point k = (0, 0.5, −0.5)", "conduction_bottom_at": "zone-boundary point k = (0.5, 0, −0.5)", "least_direct_gap_eV": 1.79, "least_direct_gap_at": "near k = (0.11, 0.24, 0.45)", "band_gap_with_spin_orbit_eV": 1.67}, "ground_state": {"method": "r²SCAN+rVV10", "program": "dft", "energy_above_hull_meV_per_atom": 147, "band_gap_eV": 1.0, "magnetic_order": "none"}, "notes_on_the_results": {"notes": ["Spin–orbit coupling doesn't change the gap in r²SCAN on this structure, and so is taken not to change HSE06's."]}, "run_times": {"this_property": ["HSE06 single point with band energies (40 atoms, 36 k-points, bands at 7 k-points): 28 s on 32 vCPUs (AMD EPYC).", "r²SCAN single point, 2 runs (40 atoms): 7 s (30 k-points) and 13 s (96 k-points) on 16 vCPUs (AMD EPYC).", "r²SCAN single point with band energies, 3 runs (40 atoms, 30 k-points): from 7 s (bands at 45 k-points) to 18 s (bands at 95 k-points) on 16 vCPUs (AMD EPYC), summing to 33 s.", "r²SCAN+SOC single point with band energies (40 atoms, 30 k-points, with a search for the band edges over many further k-points): 21 s on 16 vCPUs (AMD EPYC).", "Together these used 35 vCPU-minutes.", "Of these, the runs added for a study of the band edges with spin–orbit coupling (methods run: r²SCAN, r²SCAN+SOC) used 20 vCPU-minutes.", "A calculation may also rest on runs that weren't added for it."]}}